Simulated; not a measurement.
{"material": "amorphous SiO₂/largely crystalline HfO₂ with an oxide layer of 50% La and 50% Lu", "family": "dipole layers between amorphous silica and largely crystalline hafnia", "design": {"dopant": "La", "codopant": "Lu", "share": 50}, "added_cations_1e14_per_cm2": {"La": 3.63, "Lu": 3.63}, "method": "Learned potentials made this structure. NEP89 quenched the two films, and PET-MAD relaxed them, and then, with every mass set to 25 u, melted the middle of the stack at 5000 K, held it at 3200 K for 4.5 ps, cooled it to 1400 K in 9 ps and then to 100 K, and relaxed it. r²SCAN at 500 eV (PAW, Γ point, dipole correction) then relaxed it for up to 12 steps, towards 0.12 eV/Å. Atoms tagged 0 stayed where the potentials put them, and those tagged 2 moved as one body. The undoped stacks' and crystalline oxides' values were calculated beforehand in the DFT code, with the same PAW files. A threshold shift is the vacuum step of a blank, which is the same stack with a layer of HfO₂, less this stack's.", "check_against_measurements": "This method missed its check: for six elements, differences between mean shifts were 0.32 V off, where 0.25 was allowed and predicting no change gives 0.44. That supports a large change's direction, and not its size. The other quantities are unchecked. No measured shift was compared for Lu.", "limits": "There is no silicon channel, gate metal or fixed charge, and the layer was put at the interface by hand. The potentials have no explicit long-range electrostatics. PET-MAD's energies favour large dipoles more than r²SCAN's do, so it probably exaggerates differences between layers. The slab's free faces can set its gap. The melt's height is fixed by an assumed volume for each oxide, which the added thickness mostly repeats.", "note": "This is one small glass. Its step scatters from glass to glass by 0.6 to 1.2 V, depending on the layer, so only the mean of many is a prediction. A state's shares are as the DFT code divides it among the atoms, and another division would give other shares.", "zero_of_the_shifts": "The blank only adds HfO₂ to HfO₂, which should shift nothing, yet its vacuum step lies 0.26 ± 0.05 V from that of the stack with no layer, for an unknown cause. So the zero of these shifts is unsure by about that much, and those from the blank were mostly more negative than the measured ones.", "threshold_shift_of_all_cells_V": {"mean": -0.413, "standard_error": 0.068, "cells": 128, "mean_from_the_stack_with_no_layer": -0.148}, "r2SCAN": {"vacuum_step_hafnia_less_silica_eV": -1.995, "slab_gap_eV": 3.997, "highest_filled_state_shares": {"O": 0.92, "Si": 0.02, "Hf": 0.01, "Lu": 0.04, "La": 0.01}, "lowest_empty_state_shares": {"O": 0.39, "Si": 0.0, "Hf": 0.61, "Lu": 0.0, "La": 0.0}, "threshold_shift_V": -0.004, "largest_force_left_eV_per_angstrom": 0.467, "dopants": {"La": {"effective_coordination_number": 5.43, "oxygen_bond_angstrom": 2.425, "share_of_its_oxygens_on_Si": 0.37, "share_of_its_oxygens_on_Hf": 0.63}, "Lu": {"effective_coordination_number": 5.22, "oxygen_bond_angstrom": 2.2, "share_of_its_oxygens_on_Si": 0.37, "share_of_its_oxygens_on_Hf": 0.58}}, "Si_O_Si_bridges": 41, "oxygens_on_one_Si": 14, "O_O_bonds": 0}, "HSE06_on_that_structure": {"vacuum_step_hafnia_less_silica_eV": -2.153, "slab_gap_eV": 5.039}, "structure_from_the_learned_potentials": {"cell_angstrom": [10.5, 10.5, 29.0], "elements": "O O O O Si O O Si O O O Si O O Si O O Si O O O O O O O O O O Si O Si O Si O O Si O Si O O O O Si O Si O O Si O O Si Si Si O O Si O O O O O Si Si O Si Si O Si Si Si O O O O O O O O O O O Hf Hf O Hf Hf O O O O O O O O O O O O O Hf O Hf O Hf O O O Hf O O O O Hf O O O O O Hf O Hf O Hf Hf Hf Hf Hf Hf Hf Hf O O O Hf Hf O O Hf O O O Hf O Hf O O Lu Lu O Lu La La O O O O O O La O Lu La O O", "tags": "10111101010011110011001101001001100010001001010101010111000000010100100111211111222121211122212122222212121112221111221211211111212212222222111211111111111111111111", "positions_angstrom": [[0.959, 1.859, 9.745], [8.316, 8.392, 5.275], [1.915, 5.812, 11.951], [2.281, 9.035, 14.074], [1.824, 4.234, 12.038], [1.72, 3.715, 13.611], [6.318, 6.711, 5.096], [4.38, 3.809, 10.445], [1.421, 1.264, 5.35], [9.706, 7.842, 11.982], [6.534, 1.057, 5.775], [5.37, 5.598, 5.788], [4.368, 10.101, 10.305], [4.208, 4.918, 9.268], [9.637, 7.539, 10.389], [0.401, 3.699, 11.479], [9.181, 1.003, 5.416], [1.27, 0.757, 8.647], [10.242, 8.443, 14.871], [9.373, 1.482, 11.318], [0.269, 9.429, 5.551], [5.67, 9.144, 5.583], [0.14, 5.895, 14.111], [3.138, 7.474, 8.84], [2.613, 5.385, 7.391], [9.84, 3.386, 14.815], [7.86, 4.992, 7.952], [8.038, 2.604, 7.133], [5.404, 6.254, 12.182], [3.978, 0.631, 5.551], [2.709, 4.539, 6.007], [9.066, 6.114, 9.94], [4.32, 8.894, 11.425], [3.137, 3.019, 6.304], [5.168, 0.045, 7.848], [8.206, 8.943, 8.175], [1.52, 9.78, 9.278], [0.126, 0.5, 5.934], [1.202, 4.577, 5.415], [2.591, 0.856, 7.72], [4.82, 2.316, 9.773], [9.595, 8.329, 7.597], [6.825, 8.054, 5.858], [5.147, 7.509, 11.069], [2.78, 1.459, 6.219], [6.729, 0.537, 10.021], [8.992, 4.563, 5.613], [0.605, 4.389, 14.605], [10.44, 6.802, 5.622], [5.258, 4.724, 11.513], [10.389, 5.257, 6.095], [2.058, 8.324, 9.722], [3.793, 6.082, 8.232], [0.668, 7.52, 9.882], [9.341, 3.511, 9.515], [9.103, 9.588, 15.08], [3.939, 5.173, 5.119], [8.042, 10.459, 7.61], [7.034, 8.044, 7.486], [0.086, 0.824, 7.546], [4.993, 6.322, 7.189], [9.786, 8.22, 5.981], [7.77, 4.099, 6.603], [8.554, 8.724, 9.793], [9.235, 4.966, 8.822], [5.249, 0.696, 9.43], [6.305, 4.276, 5.944], [5.329, 0.082, 6.225], [10.217, 2.598, 10.536], [7.97, 1.132, 6.498], [10.423, 5.112, 7.73], [2.679, 8.485, 11.256], [9.508, 1.546, 17.888], [9.78, 3.53, 20.158], [5.754, 7.058, 23.85], [6.97, 3.456, 19.827], [3.796, 2.335, 15.396], [2.096, 5.939, 18.54], [5.805, 7.704, 15.606], [4.61, 0.081, 20.229], [8.516, 1.806, 22.087], [1.796, 8.803, 23.476], [4.382, 0.054, 22.377], [2.988, 7.345, 16.161], [9.63, 3.556, 22.376], [5.238, 1.251, 15.993], [5.794, 5.301, 21.894], [10.396, 7.06, 20.267], [5.006, 8.76, 18.12], [10.019, 5.275, 18.181], [8.195, 7.052, 23.902], [2.944, 0.054, 23.9], [3.267, 5.305, 22.088], [1.708, 3.376, 19.339], [0.503, 7.056, 23.848], [4.062, 10.174, 15.881], [5.754, 3.554, 23.851], [0.546, 8.802, 21.891], [2.944, 3.554, 23.904], [1.795, 5.304, 23.476], [8.195, 0.053, 23.9], [7.048, 8.803, 23.477], [1.804, 0.258, 19.892], [1.796, 1.802, 23.476], [4.874, 7.071, 20.176], [0.544, 5.305, 21.89], [7.03, 0.361, 19.363], [0.776, 8.88, 19.822], [7.685, 8.438, 19.0], [3.267, 1.805, 22.087], [8.518, 8.803, 22.087], [8.515, 5.305, 22.086], [8.733, 10.111, 18.422], [7.053, 1.469, 15.166], [9.889, 0.527, 15.087], [10.355, 8.933, 18.064], [8.195, 3.556, 23.903], [5.794, 1.796, 21.894], [5.977, 8.982, 19.811], [0.544, 1.795, 21.892], [5.75, 1.875, 19.795], [7.743, 3.435, 16.969], [7.047, 1.802, 23.478], [4.216, 8.199, 14.61], [0.585, 1.74, 19.387], [5.632, 5.168, 19.746], [0.71, 5.185, 19.758], [3.667, 7.129, 17.974], [4.381, 3.555, 22.38], [8.415, 4.184, 18.603], [2.944, 7.054, 23.901], [5.795, 8.802, 21.893], [4.763, 9.382, 12.895], [9.632, 0.055, 22.375], [7.047, 5.304, 23.478], [3.267, 8.804, 22.087], [0.504, 3.556, 23.846], [4.382, 7.056, 22.377], [5.754, 0.055, 23.849], [0.503, 0.054, 23.848], [8.226, 9.543, 16.496], [8.768, 2.143, 15.895], [1.865, 1.32, 17.466], [9.632, 7.055, 22.375], [6.893, 6.374, 12.769], [4.862, 1.675, 17.934], [7.174, 7.408, 17.086], [3.312, 10.446, 18.413], [3.012, 3.458, 11.246], [1.241, 7.511, 12.925], [1.975, 0.553, 15.063], [2.959, 3.648, 17.362], [4.287, 6.635, 13.341], [7.239, 5.793, 18.711], [4.659, 5.339, 17.987], [8.628, 6.584, 15.945], [4.478, 3.507, 20.228], [9.801, 10.49, 20.173], [0.394, 6.863, 16.59], [8.083, 9.253, 13.862], [8.51, 7.017, 13.857], [7.929, 10.378, 11.719], [2.485, 8.511, 18.875], [1.322, 4.606, 16.041]]}, "structure_after_r2SCAN": {"cell_angstrom": [10.5, 10.5, 29.0], "elements": "O O O O Si O O Si O O O Si O O Si O O Si O O O O O O O O O O Si O Si O Si O O Si O Si O O O O Si O Si O O Si O O Si Si Si O O Si O O O O O Si Si O Si Si O Si Si Si O O O O O O O O O O O Hf Hf O Hf Hf O O O O O O O O O O O O O Hf O Hf O Hf O O O Hf O O O O Hf O O O O O Hf O Hf O Hf Hf Hf Hf Hf Hf Hf Hf O O O Hf Hf O O Hf O O O Hf O Hf O O Lu Lu O Lu La La O O O O O O La O Lu La O O", "tags": "10111101010011110011001101001001100010001001010101010111000000010100100111211111222121211122212122222212121112221111221211211111212212222222111211111111111111111111", "positions_angstrom": [[0.89, 1.811, 9.772], [8.316, 8.392, 5.275], [2.166, 5.675, 11.855], [2.554, 9.132, 13.836], [1.93, 4.112, 11.866], [1.873, 3.394, 13.381], [6.318, 6.711, 5.096], [4.436, 3.743, 10.334], [1.421, 1.264, 5.35], [10.032, 7.673, 11.865], [6.534, 1.057, 5.775], [5.37, 5.598, 5.788], [4.396, 10.065, 10.224], [4.231, 4.9, 9.227], [9.751, 7.546, 10.275], [0.429, 3.778, 11.364], [9.181, 1.003, 5.416], [1.27, 0.757, 8.647], [10.551, 8.191, 14.56], [9.334, 1.59, 11.435], [0.269, 9.429, 5.551], [5.67, 9.144, 5.583], [0.371, 5.629, 13.928], [3.206, 7.519, 8.76], [2.613, 5.385, 7.391], [10.062, 3.182, 14.699], [7.86, 4.992, 7.952], [8.038, 2.604, 7.133], [5.466, 6.187, 12.017], [3.978, 0.631, 5.551], [2.709, 4.539, 6.007], [9.102, 6.117, 9.93], [4.442, 8.804, 11.261], [3.137, 3.019, 6.304], [5.168, 0.045, 7.848], [8.206, 8.943, 8.175], [1.548, 9.799, 9.306], [0.126, 0.5, 5.934], [1.202, 4.577, 5.415], [2.591, 0.856, 7.72], [4.934, 2.289, 9.674], [9.595, 8.329, 7.597], [6.825, 8.054, 5.858], [5.22, 7.401, 10.867], [2.78, 1.459, 6.219], [6.767, 0.479, 10.004], [8.992, 4.563, 5.613], [0.856, 4.147, 14.425], [10.44, 6.802, 5.622], [5.278, 4.627, 11.45], [10.389, 5.257, 6.095], [2.106, 8.326, 9.642], [3.793, 6.082, 8.232], [0.744, 7.474, 9.654], [9.295, 3.499, 9.501], [9.407, 9.317, 14.739], [3.939, 5.173, 5.119], [8.042, 10.459, 7.61], [7.034, 8.044, 7.486], [0.086, 0.824, 7.546], [4.993, 6.322, 7.189], [9.786, 8.22, 5.981], [7.77, 4.099, 6.603], [8.627, 8.719, 9.792], [9.235, 4.966, 8.822], [5.306, 0.664, 9.391], [6.305, 4.276, 5.944], [5.329, 0.082, 6.225], [10.176, 2.616, 10.532], [7.97, 1.132, 6.498], [10.423, 5.112, 7.73], [2.779, 8.41, 11.168], [9.796, 1.371, 17.501], [10.095, 3.283, 19.76], [6.13, 6.858, 23.458], [7.345, 3.246, 19.522], [4.203, 2.299, 15.05], [2.404, 5.731, 18.124], [5.538, 7.264, 15.742], [4.945, -0.077, 19.863], [8.892, 1.607, 21.696], [2.172, 8.604, 23.084], [4.759, -0.145, 21.985], [2.936, 7.294, 15.745], [10.006, 3.357, 21.985], [5.646, 1.237, 15.628], [6.171, 5.102, 21.502], [10.734, 6.855, 19.852], [5.261, 8.678, 17.809], [10.269, 4.923, 17.769], [8.572, 6.853, 23.511], [3.32, -0.145, 23.509], [3.643, 5.105, 21.697], [2.048, 3.179, 19.048], [0.879, 6.857, 23.456], [4.463, 10.147, 15.556], [6.13, 3.354, 23.46], [0.922, 8.603, 21.5], [3.32, 3.354, 23.512], [2.172, 5.104, 23.084], [8.571, -0.146, 23.509], [7.424, 8.604, 23.086], [2.151, 0.052, 19.496], [2.172, 1.603, 23.085], [5.298, 6.886, 19.808], [0.92, 5.105, 21.498], [7.374, 0.166, 19.016], [1.143, 8.68, 19.418], [7.974, 8.211, 18.59], [3.643, 1.606, 21.696], [8.894, 8.604, 21.696], [8.892, 5.106, 21.694], [9.042, 9.901, 18.078], [7.33, 1.185, 14.456], [10.146, 0.285, 14.628], [10.654, 8.726, 17.695], [8.571, 3.356, 23.512], [6.17, 1.597, 21.503], [6.287, 8.809, 19.442], [0.92, 1.596, 21.5], [6.099, 1.683, 19.417], [7.66, 2.737, 16.707], [7.423, 1.603, 23.087], [4.347, 8.216, 14.41], [0.946, 1.535, 18.975], [6.01, 4.992, 19.35], [1.0, 4.97, 19.336], [4.0, 6.998, 17.39], [4.757, 3.356, 21.989], [8.713, 3.732, 18.148], [3.32, 6.854, 23.51], [6.171, 8.603, 21.502], [5.054, 9.306, 12.683], [10.009, -0.144, 21.983], [7.423, 5.105, 23.087], [3.643, 8.605, 21.695], [0.88, 3.357, 23.454], [4.758, 6.857, 21.986], [6.13, -0.144, 23.458], [0.879, -0.145, 23.456], [8.513, 9.445, 16.14], [8.98, 1.789, 15.486], [2.156, 1.198, 17.109], [10.009, 6.856, 21.983], [6.959, 6.266, 12.603], [5.168, 1.524, 17.59], [7.329, 7.109, 16.795], [3.668, 10.281, 18.005], [3.054, 3.284, 11.049], [1.507, 7.391, 12.847], [2.292, 0.685, 14.67], [3.36, 3.504, 17.144], [4.366, 6.662, 13.164], [7.61, 5.425, 18.222], [4.992, 5.212, 17.625], [8.746, 6.449, 15.539], [4.843, 3.342, 19.82], [10.154, 10.29, 19.784], [0.613, 6.638, 16.323], [8.313, 8.941, 13.604], [8.775, 6.748, 13.447], [7.736, 10.625, 11.934], [2.802, 8.318, 18.41], [1.667, 4.348, 15.793]]}, "run_times": ["melt and quench of 2 cells with the learned potential PET-MAD, 64 runs (164 atoms): 2,017 to 5,329 s each on 4 vCPUs (AMD EPYC, Intel Xeon).", "r²SCAN relaxation, 128 runs (164 atoms): 129 to 757 s each on 16 vCPUs (AMD EPYC, Intel Xeon).", "HSE06 single point, 4 runs (164 atoms): 446 to 732 s each on 16 vCPUs (AMD EPYC, Intel Xeon)."]}